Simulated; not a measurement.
{"formula": "Sr2Au3", "space_group": "Immm", "property": "relaxed structure and formation energy", "method": {"name": "r²SCAN", "program": "dft", "known_error": "On alloys and other crystals with few anions or none in our tests, it missed measured formation enthalpies by 0.05 eV per atom and volumes by 1.5% on average. Its competing phases and elements may have used any of our builds. Put on one zero, their energies agreed within 0.13 meV per atom in nine of ten, but about one magnetic run in fifty ended in another state."}, "notes": ["A learned potential took the relaxation's first steps, and DFT finished it. No distortion of lower symmetry was looked for, except any that an order of spins or orbitals brings, so the crystal may be unstable against one.", "The values with spin–orbit coupling rest on a further run, with no atom moved. All the others leave it out.", "The hull is built from a list of measured and predicted phases of these elements, in the same method. Most of those were relaxed by a learned potential and then loosely by DFT, which in a few left the potential's cell as it was.", "In our tests the cohesive energies of 22 transition metals missed by 0.4 eV per atom on average, and a compound carries its elements' errors in proportion.", "The states at the Fermi level are averaged over about 0.1 eV.", "A label such as Au1 counts that element's sites, in the structure's order.", "The formation energy is relative to fcc Sr (ferromagnetic in r²SCAN, unlike the real metal; the moments lower that metal by about 8 meV per Sr atom) and fcc Au."], "values": {"formation_energy_eV_per_atom": -0.772, "energy_above_hull_meV_per_atom": 35, "cohesive_energy_eV_per_atom": 3.54, "band_gap_eV": 0.0, "states_at_fermi_level_per_eV_per_atom": 0.41, "unenhanced_sommerfeld_coefficient_mJ_per_K2_per_mol_of_atoms": 0.96, "density_g_per_cm3": 9.73, "volume_Å3_per_atom": 26.14, "magnetic_order": "none", "formation_energy_with_spin_orbit_eV_per_atom": -0.764, "band_gap_with_spin_orbit_eV": 0.0, "states_at_fermi_level_with_spin_orbit_per_eV_per_atom": 0.43, "dimensions_of_bonding": 3, "is_polar": false, "nearest_neighbours_Å": {"Au–Au": 2.86, "Sr–Au": 3.17}, "neighbours": {"Sr": "10 Au (8 at 3.17 to 3.31 and 2 at 3.89 Å) and 1 Sr at 3.79 Å", "Au1": "4 Au at 2.95 Å and 8 Sr (4 at 3.31 and 4 at 3.89 Å)", "Au2": "3 Au (1 at 2.86 and 2 at 2.95 Å) and 6 Sr (2 at 3.17 and 4 at 3.23 Å)"}, "lowest_mixture_of_other_formulas": [{"formula": "Sr3Au4", "space_group": "Immm", "share_of_atoms": 0.7, "formation_energy_eV_per_atom": -0.812, "structure_is_by_analogy": true}, {"formula": "SrAu2", "space_group": "Imma", "share_of_atoms": 0.3, "formation_energy_eV_per_atom": -0.793, "structure_is_from": "the Materials Project"}], "energy_above_that_mixture_meV_per_atom": 35}, "structure": {"cell": {"a": 4.393, "b": 6.801, "c": 8.749}, "sites": [["Sr", "4i", 0, 0, 0.2832], ["Au", "2b", 0, 0.5, 0.5], ["Au", "4g", 0, 0.2899, 0]], "relaxed_in": "r²SCAN", "before_relaxation": {"source": "a calculated one from the Open Quantum Materials Database", "space_group": "Immm", "cell": {"a": 4.451, "b": 6.742, "c": 8.772}, "sites": [["Sr", "4i", 0, 0, 0.2861], ["Au", "2b", 0, 0.5, 0.5], ["Au", "4g", 0, 0.287, 0]]}}, "notes_on_the_results": {"notes": ["Another structure of this formula, one from Alexandria in space group Cmcm, lies 24 meV per atom below the crystal. That structure has a formation energy of −0.796 eV per atom and 27.4 Å³ per atom, and is listed with 10 atoms in its primitive cell. On its own mesh of k-points, that structure's gap is zero in r²SCAN.", "No lower state came from starting with parallel spins."]}, "run_times": {"relaxation_and_ground_state": ["The learned potential PET-MAD, first guess at the structure, which DFT may not use (5 atoms): 11 s on 4 vCPUs (AMD EPYC).", "r²SCAN single point, 5 runs (5 atoms): from 6 s (256 k-points, light settings) to 13 s (720 k-points) on 4 vCPUs, summing to 46 s.", "r²SCAN relaxation (5 atoms, 288 k-points, 4 steps): 14 s on 4 vCPUs (AMD EPYC).", "r²SCAN relaxation (5 atoms, 720 k-points, 4 steps): 8 s on 16 vCPUs (AMD EPYC).", "r²SCAN single point with band energies (5 atoms, 360 k-points, bands at 286 k-points): 29 s on 4 vCPUs (Intel Xeon).", "r²SCAN single point with density of states (5 atoms, 256 k-points, 2,048-point k-mesh for the density of states): 14 s on 4 vCPUs (Intel Xeon).", "r²SCAN+SOC single point with density of states (5 atoms, 256 k-points, 2,048-point k-mesh for the density of states): 23 s on 16 vCPUs (AMD EPYC).", "Together these used 16 vCPU-minutes."]}}